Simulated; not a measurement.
{"formula": "Cs2Cr4O13", "space_group": "P2_1/c", "property": "band gap", "method": {"name": "HSE06, without phonons or spin–orbit coupling, but for the values that name the coupling", "program": "dft", "known_error": "We have no test on chromates, and in our tests on 35 oxides of other early transition metals with wide gaps, HSE06 lay 1.0 eV above the measured edge of absorption on average."}, "notes": ["The chromate ion also absorbs light below this gap, by an excitation within the ion, so the gap is no edge of absorption.", "HSE06's band edges were sought on its k-mesh, at points where the ground state's bands lie at or near their edges, and where its own levels pointed to a narrower gap. So a place that symmetry doesn't fix is usually taken from those bands, and is only rough.", "Coordinates of k are in the reciprocal axes of the conventional cell."], "values": {"band_gap_eV": 3.24, "gap_type": "direct", "valence_top_at": "near k = (0.24, 0, −0.58)", "conduction_bottom_at": "near k = (0.24, 0, −0.58)", "least_direct_gap_eV": 3.24, "band_gap_with_spin_orbit_eV": 3.24}, "structure": {"cell": {"a": 8.034, "b": 20.709, "c": 9.932, "beta": 123.82}, "sites": [["Cs", "4e", 0.0961, 0.2378, 0.502], ["Cs", "4e", 0.4106, 0.5994, 0.586], ["Cr", "4e", 0.055, 0.0765, 0.803], ["Cr", "4e", 0.2212, 0.053, 0.3584], ["Cr", "4e", 0.3861, 0.7241, 0.9501], ["Cr", "4e", 0.4382, 0.6048, 0.1863], ["O", "4e", 0.0464, 0.6152, 0.6211], ["O", "4e", 0.0556, 0.0975, 0.2207], ["O", "4e", 0.1288, 0.1253, 0.7218], ["O", "4e", 0.1329, 0.522, 0.8523], ["O", "4e", 0.2051, 0.7257, 0.3887], ["O", "4e", 0.2402, 0.0343, 0.9385], ["O", "4e", 0.2785, 0.5714, 0.2076], ["O", "4e", 0.3033, 0.0859, 0.5275], ["O", "4e", 0.3228, 0.6519, 0.0164], ["O", "4e", 0.4083, 0.2471, 0.9001], ["O", "4e", 0.4113, 0.7065, 0.8059], ["O", "4e", 0.42, 0.1484, 0.1616], ["O", "4e", 0.4207, 0.0456, 0.3329]], "relaxed_in": "r²SCAN", "starting_structure": "a measured one from the Crystallography Open Database"}, "ground_state": {"method": "r²SCAN", "program": "dft", "energy_above_hull_meV_per_atom": 18, "band_gap_eV": 2.05, "magnetic_order": "none"}, "notes_on_the_results": {"notes": ["The valence bands are as high at a point near k = (0.42, 0, −0.61), to within 0.01 eV.", "The conduction bands are as low at the zone-boundary point k = (0, 0, 0.5), to within 0.01 eV.", "Spin–orbit coupling doesn't change the gap in r²SCAN on this structure, and so is taken not to change HSE06's."]}, "run_times": {"this_property": ["HSE06 single point with band energies (76 atoms, 4 k-points, bands at 7 k-points): 93 s on 32 vCPUs (Intel Xeon).", "r²SCAN+SOC single point with band energies (76 atoms, 8 k-points, with a search for the band edges over many further k-points): 3.4 min on 16 vCPUs (Intel Xeon).", "Together these used 1.7 vCPU-hours.", "Of these, the runs added for a study of the band edges with spin–orbit coupling (methods run: r²SCAN+SOC) used 54 vCPU-minutes.", "A calculation may also rest on runs that weren't added for it."]}}